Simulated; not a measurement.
{"formula": "NaSbS2", "space_group": "C2/c", "property": "point defect", "of": {"defect": "N on S's site"}, "method": {"name": "HSE06 supercell at one k-point, with the atoms held where r²SCAN left them after a search in PBEsol, and corrected for its size", "program": "VASP 6.6.1, with our DFT code for the band gap and the permittivities, and pydefect 0.10.1 for the correction", "known_error": "Only two deep acceptors' levels were checked, which were 0.06 and 0.13 eV deeper than measured."}, "notes": ["Only the nearest neighbours are listed, so longer bonds may be left out.", "The remaining notes are on the crystal's structure and ground state.", "The gap in r²SCAN is typically 20 to 30% too narrow, by our tests."], "caution": "Some of these results are doubtful; see the notes after them.", "structure": {"cell": {"a": 8.285, "b": 8.328, "c": 6.863, "beta": 124.58}, "sites": [["Na", "4e", 0, 0.1343, 0.25], ["Sb", "4e", 0, 0.6015, 0.25], ["S", "8f", 0.2213, 0.4114, 0.2407]], "relaxed_in": "r²SCAN", "starting_structure": "a measured one from the Crystallography Open Database"}, "values": {"host_band_gap_eV": 1.57, "stable_charges": [0, -1], "transition_levels": [{"charges": "0/-1", "above_valence_band_eV": null, "below_conduction_band_eV": null}]}, "ground_state": {"method": "r²SCAN", "program": "our DFT code", "energy_above_hull_meV_per_atom": 0, "magnetic_order": "none"}, "notes_on_the_results": {"notes": ["Charges from +1 to −1 were calculated, in a supercell of 48 atoms whose images lie 10.8 Å apart. There, at one mean-value k-point, away from Γ, VASP relaxed ten defect structures with PBEsol, and then, with r²SCAN, the best at each charge that the defect held. A relaxation stops, often at its first step in the second functional, once it is predicted to gain under 4 meV more in the first or 8 meV in the second, and that gain is counted. One that runs out of steps may have up to 50 meV left. The size correction (after Kumagai and Oba) uses a static permittivity of 9 to 54 by axis. Of two sites it is on the one that is lowest at a charge of −1, by 0.03 eV in PBEsol. Its other charges were started only there, and on another site its levels may differ.", "VASP then ran HSE06 on three of the defect's structures and on the perfect cell, with the atoms held. Those are the states that were stable in r²SCAN or might become so, and the hybrid hasn't tested any other charge. The valence-band top is the perfect cell's highest level, moved by r²SCAN's step from its k-point to the true top, and the gap of 1.6 eV is HSE06's by our DFT code. These values leave out spin–orbit coupling, which narrows the ground state's gap by 0.05 eV.", "A carrier is widely spread in the hybrid. In so small a cell its exchange with itself and the size correction then make its level too deep, so that isn't settled. In our tests such acceptors came out 0.15 to 0.35 eV deeper than measured.", "As the Fermi level rises through the gap, the defect's charge goes from 0 to −1. (0/−1) isn't settled, and came out 0.12 eV above the valence-band top and 1.45 eV below the conduction-band bottom. No positive state was found to be stable in the gap (though the crossing (+1/0) lies only 0.11 eV inside the valence band).", "Counting from the valence-band top, the study from r²SCAN's energies, in the same gap, has (0/−1) shallow, about 0.019 eV from the valence-band top by a hydrogen-like model.", "At a charge of −1, it has 2 Sb at 2.02 to 2.07 Å and 3 Na at 2.76 to 2.85 Å, where S had 2 Sb at 2.45 to 2.78 Å and 3 Na at 2.92 to 2.97 Å, and lies 0.3 Å off the site. At a charge of 0, with one unpaired electron and 33% of the atoms' spin on one N and one S, it has 2 Sb at 2.02 to 2.06 Å and 3 Na at 2.78 to 2.99 Å, where S had 2 Sb at 2.45 to 2.78 Å and 3 Na at 2.92 to 2.97 Å, and lies 0.4 Å off the site.", "At a charge of 0 a carrier has a wide orbital, which in so small a cell gains up to 0.11 eV too much by exchange with itself, so it may be bound that much less.", "The remaining notes are on the crystal's structure and ground state.", "The crystal's relaxation began in space group P-1 with 8 atoms in the primitive cell, and ended within 0.03 Å of the higher symmetry of space group C2/c."]}, "run_times": {"this_property": ["Our DFT code, r²SCAN single point, 2 runs (8 atoms): 5 s (4×4×4 k-mesh) and 21 s (240 k-points) on 4 vCPUs (Intel Xeon 6975P-C).", "Our DFT code, r²SCAN single point with band energies, 2 runs (8 atoms): 7 s (100 k-points, bands at 4 k-points) and 15 s (4×4×4 k-mesh, bands at 198 k-points) on 4 vCPUs (Intel Xeon 6975P-C).", "Our DFT code, HSE06 single point with band energies (8 atoms, 100 k-points, bands at 2 k-points): 1.7 min on 16 vCPUs (AMD EPYC).", "Our DFT code, r²SCAN DFPT Γ-point phonons, permittivity and Born charges with their ground state (8 atoms, 150 k-points, 448-point k-mesh for the density and further k-points of its own for the field's response): 2.0 min on 16 vCPUs (AMD EPYC).", "pydefect, finite-size charge corrections, 11 runs: 2 to 3 s each on 4 vCPUs, summing to 28 s.", "Its runs, timed or not, include those on the perfect crystal, and the semilocal search for the defect's structures."]}}